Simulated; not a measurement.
{"formula": "HoCoSi", "space_group": "Pnma", "property": "magnetic ordering temperature, exchange couplings and magnons", "method": {"name": "r²SCAN linear response, with a classical Monte Carlo", "program": "Our DFT code and UppASD 6.0.2"}, "notes": ["The spins are turned slightly, with all the electrons free to relax, and the energy is mapped on E = −Σ J e·e over pairs of unit vectors, so a positive J favours parallel spins.", "The Curie–Weiss temperature is much rougher than an ordering temperature, and can have the wrong sign where couplings compete.", "A coupling's neighbours are the number of such pairs that an atom of its first site has, on average.", "The remaining notes are on the crystal's structure and ground state.", "A real form can lie above another if it is made at high pressure or temperature. DFT can also misrank two forms, as r²SCAN puts rutile above anatase, and hcp Co above bcc.", "Ho is calculated as trivalent, with its 4f electrons held in the core, so their moment and levels are left out. Its PAW file is pslibrary's, regenerated with an added f projector that was set by agreement with VASP.", "r²SCAN puts the magnetic metals Cr, Fe and Co too low in energy beside many of their compounds, so one that has been made can seem unstable, most of all where that element is among its competing phases.", "r²SCAN can give a metal moments that are too large, or that the real one lacks, and can choose the wrong order."], "caution": "Some of these results are doubtful; see the notes after them.", "structure": {"cell": {"a": 6.864, "b": 4.19, "c": 6.825}, "sites": [["Ho", "4c", 0.021, 0.25, 0.1912], ["Co", "4c", 0.3491, 0.25, 0.9317], ["Si", "4c", 0.1943, 0.25, 0.6054]], "relaxed_in": "r²SCAN", "starting_structure": "a calculated one from the Materials Project"}, "values": {"neel_temperature_without_4f_moments_K": 212, "mean_field_temperature_without_4f_moments_K": 301, "curie_weiss_temperature_without_4f_moments_K": -219, "model_keeps_the_order": true, "magnon_bandwidth_meV": 361, "fastest_magnon_speed_km_per_s": 85, "slowest_magnon_speed_km_per_s": 20, "mean_spins_with_what_they_induce_μB": {"Co": 0.77}, "chief_couplings": [{"pair": "Co–Co", "distance_Å": 3.09, "neighbours": 2, "spins": "parallel", "J_meV": 16.6}, {"pair": "Co–Co", "distance_Å": 4.19, "neighbours": 2, "spins": "parallel", "J_meV": -11.9}, {"pair": "Co–Co", "distance_Å": 4.23, "neighbours": 4, "spins": "opposed", "J_meV": -11.2}, {"pair": "Co–Co", "distance_Å": 4.23, "neighbours": 2, "spins": "opposed", "J_meV": -4.0}, {"pair": "Co–Co", "distance_Å": 5.96, "neighbours": 4, "spins": "opposed", "J_meV": -1.9}, {"pair": "Co–Co", "distance_Å": 6.81, "neighbours": 4, "spins": "opposed", "J_meV": -1.6}, {"pair": "Co–Co", "distance_Å": 7.28, "neighbours": 4, "spins": "opposed", "J_meV": -0.7}, {"pair": "Co–Co", "distance_Å": 8.38, "neighbours": 2, "spins": "parallel", "J_meV": -1.0}]}, "measured": ["The measured magnetic order of its Ho atoms is ferromagnetic, in a conical spiral, at 1.7 K, by neutron diffraction (quoted by Zhang and Shen, arXiv:1510.03503, 2015). The calculation holds the 4f electrons of Ho in the core, and so leaves out their moments.", "The measured Curie temperature of its Ho atoms is 14 K (quoted by Zhang and Shen, arXiv:1510.03503, 2015). The calculation holds the 4f electrons of Ho in the core, and so leaves out their moments.", "A real order can be non-collinear, or repeat over a longer distance than any of the few arrangements that are calculated."], "ground_state": {"method": "r²SCAN", "program": "our DFT code", "energy_above_hull_meV_per_atom": 34, "magnetic_order_without_4f_moments": "antiferromagnetic"}, "notes_on_the_results": {"notes": ["The state that began with all its spins parallel has moments of quite other sizes, and lies 29 meV per spin above this order in r²SCAN, which is far less than in the model. So its spins don't follow the model, and none of these values can be relied on.", "In this calculation it is a metal. The 4f spins of Ho are left out, since those electrons are held in the core. So these results are for the other spins alone. In the real crystal the 4f spins couple to those, which can change the order, its temperature and its magnons, most where the other spins' own couplings are weak.", "All of one atom's couplings add up to: Co +77.9 meV. In such a sum each counts as positive where it favours this order. The model fades them out between 12 and 24 Å, and each sum is of the faded ones, though the chief couplings are given whole. In the model, parallel spins lie 67 meV per spin above this order, with the structure held.", "In the model this order is stable against every small turn, so no spiral, canting or other order lies lower.", "Moments this small change their size as they turn, which the model leaves out, so the temperatures may be wrong by a factor of two or more. Couplings that oppose this order cancel 35% of those that favour it. The Monte Carlo's figure is sensitive to errors in that share.", "The magnons are from linear spin-wave theory without anisotropy. The higher magnons would be broadened by the electrons' spin flips. The model holds these small moments at a fixed size, so its magnons may be far off.", "The response is on a k-mesh of 432 points, with a smearing of 0.1 eV.", "A metal's distant couplings converge slowly. In our test on 142 metals of up to 16 atoms, by the force theorem, a k-mesh 1.5 times as fine, with the couplings faded out by 36 Å, changed the mean-field temperature by a median 1%. It changed those stiffnesses and magnon speeds that we would give as values by a median 3%, and one in ten by over 14%, and it reversed the order's stability against small turns in 9 of the metals.", "The remaining notes are on the crystal's structure and ground state.", "The crystal lies 34 meV per atom above another structure of this formula, one built by analogy with a form of HoFeSi, in space group P4/nmm."]}, "run_times": {"this_property": ["Our DFT code, r²SCAN single point (12 atoms, 72 k-points, spin-polarised, light settings): 17 s on 4 vCPUs (AMD EPYC).", "Our DFT code, r²SCAN single point with exchange couplings (12 atoms, 432 k-points, spin-polarised): 6.9 min on 8 vCPUs (Intel Xeon).", "UppASD, classical Heisenberg Monte Carlo temperature scan with the model's ground state and spin waves (4 spins and 2,344 couplings per cell, supercells of some thousands of spins): 4.1 min on 4 vCPUs (AMD EPYC).", "Together these used 73 vCPU-minutes."]}}